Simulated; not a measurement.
{"film": "amorphous In–Ga–Zn oxide (In:Ga:Zn = 2:1:3)", "defect": "one added H", "method": "Plane-wave PAW DFT in VASP 6.6.1, with the potentials In_d, Ga_d_GW, Zn, O and H, at 450 eV, in a periodic amorphous cell of about 72 metal atoms, made self-consistent at the one k-point (¼, ¼, ¼). Each run begins with a rough one in PBEsol, which in a charged cell gives a BRMIX warning, as it starts from neutral atoms. Every run is a single point at a structure that r²SCAN relaxed in our DFT code, in a cell that a learned potential had quenched. A defect's structure is a minimum from a search about one site. It needn't be the lowest there, nor its charge the stable one. The cell has one defect for about 100 O, and a uniform background cancels any charge. Its O are matched to the perfect film's by the least movement, which also names any vacant site, and a distance from the defect is from the nearest of that site and its H. r²SCAN and LAK are meta-GGAs, and HSE06 is a screened hybrid. A quadrupole coupling, as NMR sees it, is C_Q = eQV_zz/h, where V_zz is the largest principal value in size of the electric field gradient at the nucleus, with the atoms at rest and no spin. η is that tensor's asymmetry, from 0 to 1, and near 1 the sign of C_Q means little. Q is 2.85783 for ²H, −25.58 for ¹⁷O, 772 for ¹¹⁵In, 107 for ⁷¹Ga and 122 for ⁶⁷Zn, in mb (Pyykkö, Mol. Phys. 116, 1328, 2018), the last good to 8%. The cores are frozen, so their polarisation is left out. The atoms described are any H, any hydroxyl's O, the nearest metal to any H on metal and, where electrons are trapped, the nearby metal or pair of metals whose spheres gain most s electrons in r²SCAN. Beside an H, those must also match the metals that hold the electrons in our DFT code. If that leaves no O or no metal, the most changed one is added, which is that within 4 Å whose 1s level the defect moves most, up or down. In, Ga and Zn count as bonded to O within 2.65, 2.35 and 2.5 Å, and to H within 2.45, 2.2 and 2.25, and H to O within 1.3.", "film's_making": "The film is modelled by 7 cubic, periodic and stoichiometric cells of 162 atoms, with no surface and no hydrogen of their own. A learned potential cooled each from a melt, at 10 K/ps from 1,900 to 700 K, at no pressure. 3 more of this film's cells were dropped for beginning to crystallise. r²SCAN relaxed the cells to zero pressure, though a cube keeps a shear stress of about 1 GPa, and aged them: it put a vacancy (neutral, and +2) or a proton at each O, or a hydride beside each metal atom, relaxed, undid that and relaxed again, and kept any form that was over 0.04 eV lower with no O–O or metal–metal bond. A wider search can still find lower ones. A sputtered or ALD film isn't made so, and its structure may differ.", "known_errors": "Against PySCF's r²SCAN with all electrons in 11 small molecules, the gradients at In, Ga and Zn were on average 10 to 12% too small with the usual potentials, and 2 to 4% with semicore ones, which free the next s and p shells. With either they were about 4% too small at O, and 3% too large at H. In four cells of amorphous InGaZnO₄, semicore potentials raised In's by 10%, Ga's by 9% and Zn's by 4%. No value here is corrected for that. In five defects' cells with the usual potentials, a cutoff of 600 eV or four k-points moved an element's in r²SCAN by under 1% on average. No larger cell was tried, and no second code has repeated a film.", "lab_check": "Against seven measured couplings of Zn, Ga and O in crystalline oxides and hydroxides, r²SCAN's median miss was 20%, which misses our bar of 15%, LAK's 20% and HSE06's 18%. r²SCAN's were 20 to 26% too small at three Ga, 43% at the one Zn, and up to 17% too large at three O. With semicore potentials, which we tried afterwards, its median miss was 18%. We found none at In or H, or in a film.", "series": "Quadrupole couplings: added H atoms in amorphous In–Ga–Zn oxide (In:Ga:Zn = 2:1:3)", "cell": {"name": "cell 2, site 155", "atoms_with_no_defect": "In24 Ga12 Zn36 O90", "side_Å": 12.63, "film's_density_g/cm³": 6.06}, "charge": "+1", "hydrogen_is": "a hydroxyl", "atoms_within_4_Å_of_the_defect_or_described_below,_by_their_numbers_in_this_cell,_xyz_in_Å": "H 162: 0.00 0.00 0.00; O 133: -0.89 0.41 0.01; O 89: 1.76 -0.50 -0.66; Zn 60: -2.17 -1.12 -0.25; Zn 68: -0.73 2.13 -1.03; In 6: 2.22 -0.18 1.48; Zn 63: -1.60 1.36 1.66; O 151: -1.11 -2.44 0.90; O 142: 1.74 1.86 1.25; In 1: 1.13 0.35 -2.75; O 135: 0.84 -1.04 2.69; O 140: 0.93 2.27 -1.94; Ga 27: -0.95 -1.65 2.63; O 88: -2.09 -0.19 2.63; Ga 35: 2.53 -2.16 -0.72; O 155: -1.91 -2.19 -1.87; Zn 59: 2.29 2.58 -0.54; O 82: -1.19 0.38 -3.29; O 115: -0.56 3.56 0.39; Ga 34: 0.58 3.14 1.84; O 153: -2.53 2.27 -1.58; O 83: 0.68 -1.67 -3.29; Ga 30: -1.16 -1.47 -3.41; O 147: -0.67 2.43 3.04; In 14: -0.76 -3.81 -0.75", "nuclei": [{"nucleus": "²H of atom 162", "is": "a hydroxyl's H", "neighbours_(and_how_many_O_each_metal_has)": "nearest O at 0.979 and 1.95 Å; its O has Zn at 2.01 Å (4 O), Zn at 2.02 Å (4 O), Zn at 2.04 Å (4 O)", "C_Q_MHz": {"r²SCAN": 0.252, "LAK": 0.251, "HSE06": 0.253}, "η": {"r²SCAN": 0.02, "LAK": 0.02, "HSE06": 0.02}}, {"nucleus": "¹⁷O of atom 133", "is": "a hydroxyl's O", "neighbours_(and_how_many_O_each_metal_has)": "Zn at 2.01 Å (4 O), Zn at 2.02 Å (4 O), Zn at 2.04 Å (4 O); H at 0.979 Å", "from_the_defect_Å": 0.98, "in_the_perfect_film": "Zn at 1.93 Å (4 O), Zn at 1.93 Å (4 O), Zn at 1.93 Å (4 O)", "moved_from_there_Å": 0.27, "in_the_perfect_film_in_r²SCAN": {"C_Q_MHz": -1.9, "η": 0.61}, "C_Q_MHz": {"r²SCAN": -5.57, "LAK": -5.84, "HSE06": -5.63}, "η": {"r²SCAN": 0.51, "LAK": 0.46, "HSE06": 0.52}}, {"nucleus": "⁶⁷Zn of atom 68", "is": "the most changed metal within 4 Å", "neighbours": "O at 1.89, 1.90, 2.02 and 2.02 Å; nearest metal Ga at 2.88 Å", "from_the_defect_Å": 2.48, "in_the_perfect_film": "O at 1.92, 1.93, 1.94 and 2.07 Å; nearest metal Zn at 2.81 Å", "moved_from_there_Å": 0.17, "in_the_perfect_film_in_r²SCAN": {"C_Q_MHz": 19.7, "η": 0.48}, "C_Q_MHz": {"r²SCAN": -23.8, "LAK": -24.1, "HSE06": -24.8}, "η": {"r²SCAN": 0.29, "LAK": 0.29, "HSE06": 0.27}}], "other_atoms_within_4_Å": {"columns": "the atom (and its neighbours), its distance from the defect in Å, C_Q in MHz in the perfect film in r²SCAN, the same here in r²SCAN, LAK and HSE06, and η here in r²SCAN", "rows": ["O 89 (In2Ga) 1.95 5.00 4.55 4.23 4.84 0.28", "Zn 60 (4 O) 2.46 -18.7 15.1 15.5 15.4 0.60", "In 6 (5 O, was 4 O) 2.67 236 -241 -240 -256 0.88", "Zn 63 (4 O) 2.68 -12.7 -13.6 -13.8 -13.8 0.72", "O 151 (InGaZn2) 2.82 -4.12 -3.61 -3.39 -3.83 0.96", "O 142 (InGaZn) 2.83 4.39 4.84 4.49 5.07 0.96", "In 1 (6 O) 3.00 -229 241 240 254 0.86", "O 135 (In2Ga) 3.01 4.96 -4.77 -4.41 -5.05 0.91", "O 140 (In2Zn2) 3.13 -1.87 1.16 1.10 -1.27 0.98", "Ga 27 (5 O, was 4 O) 3.25 15.5 12.4 12.6 12.8 0.97", "O 88 (GaZn3) 3.37 -2.60 -2.10 -2.03 -2.21 0.97", "Ga 35 (4 O) 3.40 18.5 16.1 16.1 17.1 0.92", "O 155 (InGaZn2) 3.46 -2.44 -2.65 -2.52 -2.76 0.49", "Zn 59 (4 O) 3.49 15.8 -10.5 -10.8 -11.0 0.87", "O 82 (In2GaZn) 3.52 2.46 2.69 2.51 2.83 0.16", "O 115 (InGaZn2) 3.62 2.19 2.32 2.21 2.44 0.48", "Ga 34 (4 O) 3.69 -8.4 -13.1 -13.1 -13.7 0.60", "O 153 (InGaZn2) 3.75 -2.19 2.27 2.18 2.34 0.87", "O 83 (In2Ga) 3.75 4.49 4.20 3.91 4.40 0.53", "Ga 30 (4 O) 3.90 -8.1 -7.9 -8.0 -8.3 0.58", "O 147 (InGaZn2) 3.95 -2.57 -2.41 -2.30 -2.57 0.60", "In 14 (6 O) 3.96 207 237 237 250 0.80"]}, "run_times": ["r²SCAN ground state, with core levels and field gradients, in VASP, 2 runs (162 to 163 atoms): 790 to 1,687 s each on 16 vCPUs (AMD EPYC, Intel Xeon).", "LAK ground state, with core levels and field gradients, in VASP (163 atoms): 655 s on 16 vCPUs (Intel Xeon).", "HSE06 ground state, with core levels and field gradients, in VASP (163 atoms): 3,564 s on 16 vCPUs (Intel Xeon)."]}